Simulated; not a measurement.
{"formula": "Tm5Pt3", "space_group": "P6_3/mcm", "property": "relaxed structure and formation energy", "method": {"name": "r²SCAN", "program": "our DFT code", "known_error": "On compounds of trivalent lanthanides with 4f in the core in our tests, it missed measured volumes by 1.5% and five formation enthalpies by 0.1 eV per atom on average. Its competing phases and elements may have used any of our builds. Put on one zero, their energies agreed within 0.13 meV per atom in nine of ten, but about one magnetic run in fifty ended in another state."}, "notes": ["A learned potential took the relaxation's first steps, and DFT finished it. No distortion of lower symmetry was looked for, except any that an order of spins or orbitals brings, so the crystal may be unstable against one.", "The values with spin–orbit coupling rest on a further run, with no atom moved. All the others leave it out. In our tests on six compounds, our DFT code and VASP differed by 0.01 eV per atom on average in the coupling's effect on the formation energy. The coupling's change in the states at the Fermi level is from a coarse mesh of k-points, which in our tests left it up to 0.06 per eV per atom off.", "The hull is built from a list of measured and predicted phases of these elements, in the same method. Most of those were relaxed by a learned potential and then loosely by DFT, which in a few left the potential's cell as it was.", "The states at the Fermi level are averaged over about 0.1 eV.", "A label such as Tm1 counts that element's sites, in the structure's order.", "A real form can lie above another if it is made at high pressure or temperature. DFT can also misrank two forms, as r²SCAN puts rutile above anatase, and hcp Co above bcc.", "Tm is calculated as trivalent, with its 4f electrons held in the core, so their moment and levels are left out. Its PAW file is pslibrary's, regenerated with an added f projector that was set by agreement with VASP.", "Its values with spin–orbit coupling are our DFT code's without it, plus the changes that VASP finds in r²SCAN, since our DFT code can't add it with our PAW files that hold 4f electrons in the core."], "structure": {"cell": {"a": 8.3, "c": 6.011}, "sites": [["Tm", "4d", "1/3", "2/3", 0], ["Tm", "6g", 0.2465, 0, 0.25], ["Pt", "6g", 0.6049, 0, 0.25]], "relaxed_in": "r²SCAN", "before_relaxation": {"source": "a calculated one from the Materials Project", "space_group": "P6_3/mcm", "cell": {"a": 8.308, "c": 6.043}, "sites": [["Tm", "4d", "1/3", "2/3", 0], ["Tm", "6g", 0.2478, 0, 0.25], ["Pt", "6g", 0.6056, 0, 0.25]]}}, "values": {"formation_energy_eV_per_atom": -1.147, "energy_above_hull_meV_per_atom": 32, "band_gap_eV": 0.0, "states_at_fermi_level_per_eV_per_atom": 0.8, "unenhanced_sommerfeld_coefficient_mJ_per_K2_per_mol_of_atoms": 1.88, "density_g_per_cm3": 13.24, "volume_Å3_per_atom": 22.42, "magnetic_order_without_4f_moments": "none", "formation_energy_with_spin_orbit_eV_per_atom": -1.136, "band_gap_with_spin_orbit_eV": 0.0, "states_at_fermi_level_with_spin_orbit_per_eV_per_atom": 0.8, "dimensions_of_bonding": 3, "is_polar": false, "nearest_neighbours_Å": {"Tm–Pt": 2.87}, "neighbours": {"Tm1": "6 Pt at 2.96 Å and 8 Tm (2 at 3.01 and 6 at 3.53 Å)", "Tm2": "5 Pt (2 at 2.87, 1 at 2.97 and 2 at 3.25 Å) and 10 Tm (4 at 3.53, 2 at 3.54 and 4 at 3.64 Å)", "Pt": "9 Tm at 2.87 to 3.25 Å and 2 Pt at 3.47 Å"}, "lowest_mixture_of_other_formulas": [{"formula": "Tm2Pt", "space_group": "Pnma", "share_of_atoms": 0.75, "formation_energy_eV_per_atom": -1.09, "structure_is_from": "the Materials Project"}, {"formula": "TmPt", "space_group": "Pnma", "share_of_atoms": 0.25, "formation_energy_eV_per_atom": -1.441, "structure_is_from": "the Materials Project"}], "energy_above_that_mixture_meV_per_atom": 31}, "notes_on_the_results": {"notes": ["The formation energy is relative to hcp Tm (with weak ferromagnetic 5d moments in r²SCAN; another order or stacking of that metal may lie slightly lower) and fcc Pt.", "The crystal lies 32 meV per atom above another structure of this formula, one from Alexandria in space group P4/ncc. That structure has a formation energy of −1.178 eV per atom and 23.2 Å³ per atom, and is listed with 32 atoms in its primitive cell. On its own mesh of k-points, that structure's gap is zero in r²SCAN.", "The relaxed crystal is itself among the listed phases, one from the Materials Project, and the Materials Project or the COD lists a sample in its space group.", "Formation energies here have false steps from one lanthanide to the next. The energy above the hull mostly cancels these steps. These calculations overstate the lanthanides' contraction.", "No lower state came from starting with parallel or opposed spins.", "In r²SCAN the crystal came out without moments, but a metal with much Tm can have a lower state with weak 5d moments, as the element has. Its formation energy, and any height above the hull, would then be slightly too high."]}, "run_times": {"relaxation_and_ground_state": ["Our DFT code, r²SCAN single point, 11 runs (16 atoms): from 15 s (6×6×6 k-mesh, light settings) to 35 s (150 k-points, spin-polarised, light settings) on 4 vCPUs, summing to 4.5 min.", "Our DFT code, r²SCAN single point, 7 runs (spin-polarised, light settings): from 18 s (16 atoms, 150 k-points) to 92 s (32 atoms, 108 k-points) on 16 vCPUs (AMD EPYC), summing to 4.0 min.", "Our DFT code, r²SCAN relaxation (16 atoms, 150 k-points, 5 steps): 14 s on 16 vCPUs (AMD EPYC).", "Our DFT code, r²SCAN single point with band energies (16 atoms, 175 k-points, bands at 78 k-points): 16 s on 16 vCPUs (AMD EPYC)."]}}